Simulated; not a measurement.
{"material": "P6₃/mmc Ru(0001) on Cmcm FeAl₆(111)", "family": "joints between two conductors", "design": {"substrate": "FeAl6", "film": "Ru", "fit": 1}, "method": "One abrupt interface between two stoichiometric slabs in vacuum, at 0 K, with the film strained to the substrate. Indices are on the axes of each space group's standard setting. Each crystal was relaxed beforehand in r²SCAN+rVV10 in VASP. The learned potential PET-MAD ranked its faces and endings, and with D3 chose the arrangement, and but for magnetic metals and some other magnets set the film's thinning and inner displacements and each slab's far face, which DFT holds as they are. r²SCAN+rVV10 in our DFT code (PAW, 480 eV, dipole correction) relaxed up to 6 Å on each side of the interface, and the same atoms of each slab alone, for up to three pairs of endings. The values are those of the pair with the highest work of separation less the cost of its two cuts, which is the potential's less what the bare slabs gain in DFT.", "check_against_measurements": {"summary": "The works were compared with published values for 30 pairs. The 6 pairs of solid elements, whose values rest on estimated surface energies, were 0.27 J/m² off (root mean square), but the 24 of a metal on a carbide, nitride or boride, mostly measured as liquid drops and then raised by 28% (the median by which the solid metals' calculated surface energies exceed their liquids' measured surface tensions), were 1.3 J/m² too high on average, and their differences hardly beat predicting none (1.15 against 1.26 J/m²). The work functions of 41 faces, nearly all of elements, were 0.31 eV off, and 0.11 eV too low on average. Works between other compounds, and the distance, are unchecked. About a fifth of the library was added after this comparison: most of its magnets, ordered alloys and semimetals, every crystal of over 24 atoms, and those with Pr, Nd or a noble gas.", "properties": {"work of separation": {"bar": "missed, with an error in a change of 1.18 J/m², against a bar of 0.45 and 1.44 for predicting no change", "least_change_taken_as_resolved": "1.45 J/m²"}, "contact potential": {"bar": "missed, with an error in a change of 0.41 eV, against a bar of 0.30 and 0.82 for predicting no change", "least_change_taken_as_resolved": "0.45 eV"}}}, "warnings": ["Nothing tests how far the two crystals would react in time, or whether this interface could be grown. Other faces, endings or oxygen contents can give very different values."], "substrate": {"formula": "FeAl6", "space_group": "Cmcm", "lattice_lengths_A": [7.368, 6.39, 8.665], "face": "(111)", "cells_in_the_ending": 1, "outer_planes_before_relaxing": "Al₂, FeAl₂ at 0.5 Å, Al at 0.8 Å, Al at 1.3 Å", "on_the_relaxed_bare_face": "each element's outermost atom lies at a depth of 0.0 Å for Al and 0.7 Å for Fe", "bare_work_function_eV": 4.36}, "film": {"formula": "Ru", "space_group": "P6_3/mmc", "lattice_lengths_A": [2.699, 2.699, 4.267], "face": "(0001)", "cells_in_the_ending": 1, "outer_planes_before_relaxing": "Ru, Ru at 2.1 Å", "note": "The lattice lengths are the unstrained crystal's, and the bare levels the strained film's.", "bare_work_function_eV": 5.1}, "fit": "15 cells of Ru(0001) on 2 of FeAl₆(111), with [2-750] along [1-10], in 96.7 Å² and 174 atoms; the film is strained by +3.0% and −0.7% in the plane and −0.4% along its normal", "values": {"work_of_separation_J_per_m2": 4.38, "shortest_distance_across_A": 2.38, "contact_potential_eV": 0.74}, "standard_errors": {}, "definitions": {"work_of_separation_J_per_m2": "The energy to part the interface into two relaxed slabs, with the film still strained.", "shortest_distance_across_A": "The shortest distance between an atom of the substrate and one of the film.", "contact_potential_eV": "The film's work function less the substrate's, on the bare faces that join."}, "search": ["the learned potential PET-MAD, with D3's dispersion, relaxed 32 placings, and has a work of separation of 4.49 J/m² for this one", "FeAl₆ ends, before relaxing and in one cell of its face, in Al₂, FeAl₂ at 0.5 Å, Al at 0.8 Å, Al at 1.3 Å", "Ru ends, before relaxing and in one cell of its face, in Ru, Ru at 2.1 Å"], "other_endings": [], "bonding": "shortest distance across 2.38 Å (Ru–Al, the film's atom first); contacts within 1.17 times their covalent radii and 0.7 Å of both atoms' shortest: Ru–Al 38.2 per nm² at 2.38–2.99 Å, Ru–Fe 6.2 per nm² at 2.57–3.13 Å", "structure": {"cell_A": [[9.753, 0.0, 0.0], [0.69, 9.919, 0.0], [0.0, 0.0, 38.4]], "symbols": "Al Al Al Al Fe Al Al Al Al Fe Al Al Al Al Al Al Al Al Fe Al Al Al Al Fe Al Al Al Al Al Al Al Al Fe Al Al Al Al Fe Al Al Al Al Al Al Al Al Fe Al Al Al Al Fe Al Al Al Al Al Al Al Al Fe Al Al Al Al Fe Al Al Al Al Al Al Al Al Fe Al Al Al Al Fe Al Al Al Al Ru Ru Ru Ru Ru Ru Ru Ru Ru Ru Ru Ru Ru Ru Ru Ru Ru Ru Ru Ru Ru Ru Ru Ru Ru Ru Ru Ru Ru Ru Ru Ru Ru Ru Ru Ru Ru Ru Ru Ru Ru Ru Ru Ru Ru Ru Ru Ru Ru Ru Ru Ru Ru Ru Ru Ru Ru Ru Ru Ru Ru Ru Ru Ru Ru Ru Ru Ru Ru Ru Ru Ru Ru Ru Ru Ru Ru Ru Ru Ru Ru Ru Ru Ru Ru Ru Ru Ru Ru Ru", "substrate_atoms": 84, "positions_from_the_learned_potential_A": [[4.81, 9.16, 7.48], [1.33, 6.61, 7.48], [2.39, 3.99, 7.76], [4.72, 2.34, 7.67], [2.3, 8.8, 8.09], [2.27, 1.24, 7.83], [3.68, 6.94, 8.59], [4.84, 4.7, 8.88], [0.55, 0.47, 9.65], [1.19, 2.86, 9.75], [3.64, 9.23, 9.94], [1.27, 7.65, 10.05], [2.4, 5.07, 10.24], [3.6, 2.46, 10.26], [4.05, 6.86, 11.57], [0.37, 4.29, 11.64], [1.62, 1.73, 11.92], [4.11, 0.16, 12.02], [1.55, 6.49, 12.21], [2.36, 8.9, 12.33], [2.86, 4.62, 12.87], [4.09, 2.43, 13.29], [5.32, 8.05, 13.82], [0.52, 0.57, 13.99], [2.87, 6.87, 14.17], [0.47, 5.25, 14.22], [1.75, 2.71, 14.61], [2.9, 0.18, 14.51], [3.32, 4.53, 15.93], [4.46, 1.95, 15.93], [1.54, 9.25, 16.06], [4.05, 7.97, 16.18], [0.87, 4.15, 16.45], [1.47, 6.55, 16.43], [1.91, 2.46, 18.04], [3.41, 0.28, 18.16], [4.76, 5.79, 18.2], [5.46, 8.18, 18.06], [2.23, 4.95, 18.47], [4.61, 3.0, 18.39], [0.9, 0.1, 18.58], [2.98, 7.65, 18.49], [9.69, 9.16, 7.48], [6.21, 6.61, 7.48], [7.26, 3.99, 7.76], [9.59, 2.34, 7.67], [7.18, 8.8, 8.09], [7.15, 1.24, 7.83], [8.56, 6.94, 8.59], [9.72, 4.7, 8.88], [5.42, 0.47, 9.65], [6.07, 2.86, 9.75], [8.52, 9.23, 9.94], [6.15, 7.65, 10.05], [7.28, 5.07, 10.24], [8.48, 2.46, 10.26], [8.93, 6.86, 11.57], [5.25, 4.29, 11.64], [6.49, 1.73, 11.92], [8.98, 0.16, 12.02], [6.42, 6.49, 12.21], [7.24, 8.9, 12.33], [7.73, 4.62, 12.87], [8.97, 2.43, 13.29], [10.18, 8.05, 13.81], [5.4, 0.56, 13.95], [7.77, 6.86, 14.13], [5.29, 5.31, 14.19], [6.51, 2.78, 14.45], [7.79, 0.25, 14.57], [8.22, 4.55, 15.87], [9.53, 1.9, 15.98], [6.43, 9.35, 16.07], [8.88, 7.9, 16.15], [5.69, 4.18, 16.34], [6.41, 6.57, 16.4], [6.98, 2.26, 17.01], [8.29, 0.28, 17.9], [9.47, 5.78, 18.29], [10.2, 8.08, 18.08], [6.9, 4.51, 18.4], [9.18, 3.19, 18.29], [5.82, 0.48, 18.46], [7.74, 7.82, 18.46], [4.38, 2.9, 30.92], [4.68, 1.35, 28.88], [4.37, 2.9, 26.74], [4.7, 1.35, 24.62], [4.37, 2.9, 22.53], [4.67, 1.38, 20.43], [5.21, 5.55, 30.92], [5.52, 4.0, 28.88], [5.21, 5.54, 26.74], [5.52, 4.01, 24.61], [5.2, 5.59, 22.5], [5.51, 4.05, 20.46], [6.05, 8.19, 30.92], [6.35, 6.64, 28.88], [6.04, 8.19, 26.74], [6.35, 6.64, 24.64], [6.0, 8.14, 22.49], [6.29, 6.63, 20.27], [6.19, 0.92, 30.92], [7.19, 9.29, 28.88], [6.18, 0.92, 26.74], [7.17, 9.29, 24.62], [6.22, 0.96, 22.48], [7.14, 9.22, 20.47], [7.03, 3.56, 30.92], [7.33, 2.02, 28.88], [7.02, 3.56, 26.74], [7.33, 2.02, 24.63], [7.03, 3.52, 22.46], [7.36, 2.07, 19.76], [7.86, 6.21, 30.92], [8.16, 4.66, 28.88], [7.85, 6.21, 26.74], [8.14, 4.65, 24.62], [7.82, 6.19, 22.49], [8.24, 4.66, 20.38], [8.69, 8.85, 30.92], [9.0, 7.31, 28.88], [8.69, 8.85, 26.74], [8.98, 7.29, 24.64], [8.67, 8.84, 22.54], [9.04, 7.3, 20.47], [8.84, 1.58, 30.92], [9.14, 0.03, 28.88], [8.83, 1.58, 26.74], [9.14, 0.05, 24.63], [8.77, 1.58, 22.47], [9.72, 9.92, 20.42], [9.67, 4.23, 30.92], [0.22, 2.68, 28.88], [9.67, 4.22, 26.74], [0.21, 2.65, 24.64], [9.65, 4.18, 22.54], [0.25, 2.62, 20.48], [0.75, 6.87, 30.92], [1.06, 5.32, 28.88], [0.75, 6.87, 26.74], [1.06, 5.31, 24.65], [0.74, 6.87, 22.59], [1.0, 5.34, 20.56], [1.59, 9.52, 30.92], [1.89, 7.97, 28.88], [1.58, 9.51, 26.74], [1.89, 7.99, 24.64], [1.58, 9.57, 22.52], [1.76, 8.01, 20.51], [1.73, 2.24, 30.92], [2.04, 0.69, 28.88], [1.72, 2.24, 26.74], [2.04, 0.69, 24.64], [1.77, 2.26, 22.55], [2.13, 0.78, 20.47], [2.57, 4.89, 30.92], [2.87, 3.34, 28.88], [2.56, 4.88, 26.74], [2.88, 3.34, 24.65], [2.58, 4.87, 22.53], [2.88, 3.35, 20.32], [3.4, 7.53, 30.92], [3.71, 5.98, 28.88], [3.39, 7.53, 26.74], [3.7, 5.99, 24.64], [3.38, 7.55, 22.51], [3.63, 6.0, 20.41], [3.54, 0.26, 30.92], [4.54, 8.63, 28.88], [3.54, 0.25, 26.74], [4.54, 8.62, 24.64], [3.55, 0.24, 22.54], [4.5, 8.64, 20.4]], "relaxed_positions_A": [[4.81, 9.16, 7.48], [1.33, 6.61, 7.48], [2.39, 3.99, 7.76], [4.72, 2.34, 7.67], [2.3, 8.8, 8.09], [2.27, 1.24, 7.83], [3.68, 6.94, 8.59], [4.84, 4.7, 8.88], [0.55, 0.47, 9.65], [1.19, 2.86, 9.75], [3.64, 9.23, 9.94], [1.27, 7.65, 10.05], [2.4, 5.07, 10.24], [3.6, 2.46, 10.26], [4.05, 6.86, 11.57], [0.37, 4.29, 11.64], [1.62, 1.73, 11.92], [4.11, 0.16, 12.02], [1.55, 6.49, 12.21], [2.36, 8.9, 12.33], [2.86, 4.62, 12.87], [4.09, 2.43, 13.29], [5.31, 8.06, 13.86], [0.52, 0.57, 13.99], [2.9, 6.88, 14.18], [0.46, 5.3, 14.22], [1.7, 2.76, 14.55], [2.9, 0.2, 14.55], [3.33, 4.58, 15.92], [4.5, 1.95, 15.96], [1.54, 9.33, 16.16], [4.01, 8.03, 16.24], [0.84, 4.21, 16.4], [1.5, 6.6, 16.48], [2.1, 2.38, 17.31], [3.34, 0.26, 18.36], [4.76, 5.75, 18.25], [5.4, 8.18, 18.13], [2.2, 4.73, 18.49], [4.59, 2.99, 18.45], [0.8, 0.51, 18.61], [2.94, 7.63, 18.56], [9.69, 9.16, 7.48], [6.21, 6.61, 7.48], [7.26, 3.99, 7.76], [9.59, 2.34, 7.67], [7.18, 8.8, 8.09], [7.15, 1.24, 7.83], [8.56, 6.94, 8.59], [9.72, 4.7, 8.88], [5.42, 0.47, 9.65], [6.07, 2.86, 9.75], [8.52, 9.23, 9.94], [6.15, 7.65, 10.05], [7.28, 5.07, 10.24], [8.48, 2.46, 10.26], [8.93, 6.86, 11.57], [5.25, 4.29, 11.64], [6.49, 1.73, 11.92], [8.98, 0.16, 12.02], [6.42, 6.49, 12.21], [7.24, 8.9, 12.33], [7.73, 4.62, 12.87], [8.97, 2.43, 13.29], [10.19, 8.06, 13.86], [5.39, 0.57, 13.97], [7.77, 6.88, 14.16], [5.33, 5.3, 14.21], [6.54, 2.77, 14.49], [7.78, 0.21, 14.58], [8.2, 4.58, 15.92], [9.44, 1.93, 15.96], [6.44, 9.36, 16.14], [8.89, 7.9, 16.23], [5.71, 4.19, 16.38], [6.38, 6.6, 16.43], [6.98, 2.27, 17.11], [8.2, 0.21, 17.95], [9.53, 5.81, 18.36], [10.23, 8.18, 18.19], [6.93, 4.48, 18.48], [9.35, 3.18, 18.33], [5.78, 0.49, 18.53], [7.7, 7.75, 18.54], [4.37, 2.86, 31.0], [4.67, 1.31, 28.96], [4.36, 2.86, 26.82], [4.69, 1.32, 24.69], [4.37, 2.86, 22.6], [4.64, 1.32, 20.54], [5.2, 5.5, 31.0], [5.5, 3.96, 28.96], [5.19, 5.5, 26.82], [5.52, 3.97, 24.68], [5.19, 5.53, 22.57], [5.5, 3.99, 20.54], [6.03, 8.15, 31.0], [6.34, 6.6, 28.96], [6.03, 8.15, 26.82], [6.35, 6.61, 24.69], [6.0, 8.12, 22.58], [6.28, 6.61, 20.41], [6.18, 0.88, 31.0], [7.17, 9.25, 28.96], [6.17, 0.87, 26.82], [7.17, 9.26, 24.68], [6.21, 0.9, 22.56], [7.14, 9.19, 20.53], [7.01, 3.52, 31.0], [7.32, 1.97, 28.96], [7.0, 3.52, 26.82], [7.32, 1.98, 24.67], [7.03, 3.49, 22.55], [7.38, 2.07, 19.84], [7.85, 6.17, 31.0], [8.15, 4.62, 28.96], [7.84, 6.16, 26.82], [8.14, 4.62, 24.68], [7.82, 6.16, 22.56], [8.24, 4.64, 20.49], [8.68, 8.81, 31.0], [8.99, 7.26, 28.96], [8.67, 8.81, 26.82], [8.98, 7.26, 24.69], [8.65, 8.8, 22.6], [9.05, 7.27, 20.55], [8.82, 1.54, 31.0], [9.13, -0.01, 28.96], [8.82, 1.53, 26.82], [9.12, 0.01, 24.69], [8.77, 1.55, 22.57], [9.75, 9.86, 20.51], [9.66, 4.18, 31.0], [0.21, 2.63, 28.96], [9.65, 4.18, 26.82], [0.21, 2.62, 24.71], [9.64, 4.15, 22.61], [0.25, 2.58, 20.57], [0.74, 6.83, 31.0], [1.05, 5.28, 28.96], [0.73, 6.82, 26.82], [1.05, 5.27, 24.7], [0.73, 6.82, 22.64], [1.02, 5.27, 20.6], [1.57, 9.47, 31.0], [1.88, 7.92, 28.96], [1.57, 9.47, 26.82], [1.89, 7.94, 24.7], [1.55, 9.5, 22.6], [1.75, 7.97, 20.6], [1.72, 2.2, 31.0], [2.02, 0.65, 28.96], [1.71, 2.19, 26.82], [2.04, 0.66, 24.7], [1.74, 2.21, 22.62], [2.09, 0.67, 20.62], [2.55, 4.84, 31.0], [2.86, 3.29, 28.96], [2.55, 4.84, 26.82], [2.88, 3.3, 24.7], [2.56, 4.82, 22.59], [2.86, 3.27, 20.48], [3.39, 7.49, 31.0], [3.69, 5.94, 28.96], [3.38, 7.48, 26.82], [3.69, 5.95, 24.69], [3.37, 7.49, 22.59], [3.63, 5.93, 20.48], [3.53, 0.21, 31.0], [4.53, 8.58, 28.96], [3.52, 0.21, 26.82], [4.52, 8.58, 24.7], [3.55, 0.2, 22.63], [4.52, 8.58, 20.51]], "largest_force_eV_per_A": 0.054}, "run_times": ["structure search with the learned potential PET-MAD and D3 (174 atoms): 288 s on 16 vCPUs (AMD EPYC).", "r²SCAN+rVV10 relaxation of a slab in our DFT code, 3 runs (84 to 174 atoms): 43 to 539 s each on 16 vCPUs (AMD EPYC).", "r²SCAN+rVV10 single point of a slab in our DFT code (174 atoms): 223 s on 60 vCPUs (AMD EPYC).", "r²SCAN+rVV10 single point of a slab in our DFT code, 2 runs (84 to 90 atoms): 51 to 73 s each on 16 vCPUs (AMD EPYC)."]}